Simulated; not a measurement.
{"material": "AlN with Sc on 16.7% of the cation sites, as a (0001) film at 0% biaxial strain", "series": ["AlN with n Sc on cation sites, in a cell of 48 formula units, as a film at 0% strain: the number n changes", "AlN with 8 X on cation sites, in a cell of 48 formula units, as a film at 0% strain: the element X changes", "AlN with 8 Sc on cation sites, in a cell of 48 formula units, as a film: the strain changes"], "method": "Plane-wave PAW DFT in our DFT code, with static nuclei, in a neutral periodic cell of 48 formula units, Al40Sc8N48. Structures were searched with the learned potential PET-MAD, which also proposed the steps, and relaxed on r²SCAN+rVV10's forces at the k-point (¼, ¼, ¼). Values in r²SCAN, PBEsol and LDA are each relaxed again in that functional, on its own lattice, and HSE06's are single points on the r²SCAN+rVV10 structures. Energies, gaps and charges are taken on four k-points that include Γ, after a search for lower electronic states, which also tries spin in the main method, and in the others if the gap is narrow. A gap is between the last filled and the first empty level there, a defect's included. The smooth cutoff is centred at 570 eV, or 510 eV in HSE06. The film is a bulk cell with no surfaces, whose plane is held at this strain from the same composition's stress-free wurtzite phase (positive is tensile). Its height is free. The cations are in one fixed quasi-random arrangement. Coordinations are Hoppe's effective ones, with their weighted bond lengths. The layered structure is the wurtzite's own cell, relaxed with each column's mean buckling held at zero, so it needn't be a minimum. Two cells' levels are lined up by the mean electrostatic potential at their N atoms. There is no vibrational, surface or interface energy.", "known_errors": ["The checks against measurements give mean differences, for r²SCAN+rVV10 unless another method is named. Our marks were set beforehand. A value's is in brackets, and changes between compositions or stresses have to be within 50% of their size, with 80% going the right way.", "The lattice constant a, against AlScN and GaScN films: 0.8% off on 13 values (mark 1%); the changes are 31% off; 9 of 9 go the right way. This met our marks.", "The ratio c/a, against AlScN, AlBN, GaScN and ZnMgO films: 0.9% off on 20 values (mark 1.5%); the changes are 33% off; 12 of 12 go the right way. This met our marks.", "The HSE06 gap, against AlScN, AlBN, AlYN and ZnMgO films: 12% off on 13 values (mark 10%); the changes are 39% off; 7 of 8 go the right way. This missed our marks.", "The dopant's share past which rock salt is lower than wurtzite, against where it first appears in films: 33% off on 4 values (mark 25%). This missed our marks. It's 49% against 35 to 40% in AlScN, 37% against 58% in ZnMgO, and 19% against 30% in AlCrN.", "Other dopants weren't checked, nor the effects of vacancies or strain.", "VASP's r²SCAN+rVV10 differs by 1% on 7 energies (of 339 meV per formula unit on average).", "In undoped crystals, on 33 energies (of 350 meV per formula unit on average), the differences from the RPA are 3% for r²SCAN+rVV10, 5% for r²SCAN, 9% for PBEsol, 6% for LDA and 4% for HSE06.", "A doped cell's stress-free phases are searched twice, the second time harder. So a lower form may remain.", "Another quasi-random arrangement of the dopants changed 36 energies between phases by 5% on average, and 27 meV per formula unit at most."], "energy_over_the_wurtzite_phase_meV_per_formula_unit": {"layered hexagonal (held flat)": {"r²SCAN+rVV10": 330.3, "r²SCAN": 337.5, "PBEsol": 288.5, "LDA": 289.0, "HSE06": 327.2, "methods_agree_on_the_sign": "yes"}}, "lowest_of_these": {"r²SCAN+rVV10": "wurtzite", "r²SCAN": "wurtzite", "PBEsol": "wurtzite", "LDA": "wurtzite", "HSE06": "wurtzite"}, "changes": {"from": "AlN with Sc on 16.7% of the cation sites, stress-free", "the layered hexagonal (held flat) phase's energy over the wurtzite phase's, in meV per formula unit": {"r²SCAN+rVV10": 187.6, "r²SCAN": 184.2, "PBEsol": 183.2, "LDA": 191.0, "HSE06": 186.6, "methods_agree_on_the_sign": "yes"}, "the wurtzite phase's gap, in eV": {"r²SCAN+rVV10": 0.0, "r²SCAN": 0.0, "PBEsol": 0.0, "LDA": -0.01, "HSE06": 0.0, "methods_agree_on_the_sign": "too close to tell"}, "the wurtzite phase's last filled and first empty levels, in eV": {"HSE06": [0.0, 0.0]}}, "phases": {"wurtzite": {"search": "PET-MAD relaxed 17 starts, of which 17 kept this phase, and r²SCAN+rVV10 refined 1.", "r²SCAN+rVV10": {"a_A": 3.18, "c_A": 4.997, "c_over_a": 1.571, "mean_u": 0.3871, "least_and_most_buckling_of_a_column_A": [0.35, 0.62], "volume_per_cation_site_A3": 21.88, "by_element": {"Al": {"coordination": 4.0, "bond_A": 1.898, "bader_charge_e": 2.5}, "Sc": {"coordination": 4.0, "bond_A": 2.064, "bader_charge_e": 1.89}, "N": {"coordination": 3.9, "bond_A": 1.915, "bader_charge_e": -2.4}}, "mean_stress_in_the_plane_GPa": 0.0}, "r²SCAN": {"a_A": 3.184, "c_A": 5.007}, "PBEsol": {"a_A": 3.187, "c_A": 4.996}, "LDA": {"a_A": 3.163, "c_A": 4.952}, "gap_eV": {"r²SCAN+rVV10": 4.26, "r²SCAN": 4.28, "PBEsol": 3.74, "LDA": 3.72, "HSE06": 5.16}}, "layered hexagonal (held flat)": {"r²SCAN+rVV10": {"a_A": 3.18, "c_A": 4.444, "c_over_a": 1.398, "mean_u": 0.5, "least_and_most_buckling_of_a_column_A": [0.0, 0.0], "volume_per_cation_site_A3": 19.46, "by_element": {"Al": {"coordination": 3.5, "bond_A": 1.838, "bader_charge_e": 2.52}, "Sc": {"coordination": 4.4, "bond_A": 2.025, "bader_charge_e": 1.85}, "N": {"coordination": 3.5, "bond_A": 1.86, "bader_charge_e": -2.41}}, "mean_stress_in_the_plane_GPa": -30.6}, "r²SCAN": {"a_A": 3.184, "c_A": 4.46}, "PBEsol": {"a_A": 3.187, "c_A": 4.434}, "LDA": {"a_A": 3.163, "c_A": 4.381}, "gap_eV": {"r²SCAN+rVV10": 2.38, "r²SCAN": 2.41, "PBEsol": 1.93, "LDA": 1.88, "HSE06": 3.2}, "last_filled_and_first_empty_levels'_shifts_from_the_wurtzite_phase_eV": {"HSE06": [1.55, -0.41]}}}, "r²SCAN+rVV10_structure_of_the_wurtzite_phase": {"cell_A": [[9.54, 0.0, 0.0], [0.0, 11.016, 0.0], [0.0, 0.0, 9.994]], "fractional_positions": {"Al": "0.0019 0.0007 0.0009; 0.1644 0.2480 0.9997; 0.9991 0.1635 0.2508; 0.1618 0.4107 0.2493; 0.9953 0.0004 0.5015; 0.1604 0.2499 0.5010; 0.9983 0.1665 0.7505; 0.1621 0.4121 0.7525; 0.0051 0.5025 0.9980; 0.1610 0.7534 0.0017; 0.0025 0.6710 0.2513; 0.1600 0.9209 0.2490; 0.9962 0.4995 0.5046; 0.1583 0.7545 0.5013; 0.9974 0.6673 0.7503; 0.1611 0.9204 0.7532; 0.3298 0.9997 0.0028; 0.4994 0.2505 0.0033; 0.3306 0.1709 0.2480; 0.5038 0.4064 0.2522; 0.5039 0.2454 0.4983; 0.3308 0.1624 0.7526; 0.3311 0.4933 0.0091; 0.4987 0.7519 0.9987; 0.5032 0.9230 0.2525; 0.5071 0.7532 0.5049; 0.4994 0.9189 0.7500; 0.8344 0.2501 0.9981; 0.6689 0.1625 0.2534; 0.6726 0.9988 0.5034; 0.8338 0.2497 0.5034; 0.6685 0.1661 0.7480; 0.8377 0.4176 0.7535; 0.6648 0.4992 0.9978; 0.8408 0.7499 0.9991; 0.8374 0.9189 0.2529; 0.6741 0.5004 0.5062; 0.8349 0.7499 0.5037; 0.6737 0.6708 0.7527; 0.8389 0.9154 0.7490", "Sc": "0.3313 0.0011 0.4918; 0.5014 0.4106 0.7450; 0.3301 0.6710 0.2389; 0.3299 0.4967 0.4849; 0.3295 0.6694 0.7483; 0.6684 0.0003 0.9928; 0.8374 0.4145 0.2443; 0.6685 0.6702 0.2449", "N": "0.9987 0.0029 0.1908; 0.1616 0.2472 0.1896; 0.9971 0.1646 0.4427; 0.1458 0.4091 0.4372; 0.9987 0.0035 0.6916; 0.1647 0.2470 0.6933; 0.9992 0.1659 0.9406; 0.1667 0.4134 0.9437; 0.0152 0.5101 0.1861; 0.1534 0.7618 0.1887; 0.9983 0.6642 0.4431; 0.1496 0.9142 0.4371; 0.0013 0.5002 0.6961; 0.1506 0.7597 0.6907; 0.0023 0.6656 0.9393; 0.1658 0.9185 0.9441; 0.3315 0.0029 0.1994; 0.5026 0.2429 0.1937; 0.3306 0.1830 0.4366; 0.5189 0.4092 0.4454; 0.3294 0.9976 0.6996; 0.4984 0.2312 0.6863; 0.3328 0.1665 0.9451; 0.4966 0.4162 0.9520; 0.3339 0.4820 0.2043; 0.5007 0.7675 0.1844; 0.3329 0.6835 0.4531; 0.5153 0.9139 0.4418; 0.3200 0.4928 0.6903; 0.5138 0.7563 0.6942; 0.3299 0.6626 0.9647; 0.4860 0.9126 0.9381; 0.6700 0.9998 0.2004; 0.8335 0.2358 0.1874; 0.6707 0.1636 0.4448; 0.8341 0.4155 0.4526; 0.6708 0.9992 0.6988; 0.8337 0.2514 0.6944; 0.6658 0.1811 0.9361; 0.8367 0.4183 0.9477; 0.6552 0.4934 0.1849; 0.8473 0.7581 0.1881; 0.6692 0.6653 0.4530; 0.8344 0.9148 0.4450; 0.6804 0.5070 0.6966; 0.8361 0.7514 0.6934; 0.6687 0.6685 0.9469; 0.8484 0.9106 0.9371"}}, "run_times": ["one phase's search with PET-MAD, and its r²SCAN+rVV10 relaxations in our DFT code (96 atoms): 142 s on 4 vCPUs (AMD EPYC).", "one phase's search with PET-MAD, and its r²SCAN+rVV10 relaxations in our DFT code (96 atoms): 111 s on 8 vCPUs (AMD EPYC).", "one phase's r²SCAN+rVV10 relaxations in our DFT code as a clamped film, with starts and steps from PET-MAD (96 atoms): 152 s on 4 vCPUs (AMD EPYC).", "one route's r²SCAN+rVV10 relaxations and elastic bands in our DFT code, with starts and steps from PET-MAD (96 atoms): 425 s on 8 vCPUs (AMD EPYC).", "r²SCAN+rVV10 single points in our DFT code, with a search for lower electronic states and Bader charges (96 atoms): 267 s on 16 vCPUs (AMD EPYC).", "the phases, bands and saddle relaxed again in r²SCAN, in our DFT code, with steps from PET-MAD (96 atoms): 350 s on 8 vCPUs (AMD EPYC).", "r²SCAN single points in our DFT code, with a search for lower electronic states (96 atoms): 106 s on 16 vCPUs (AMD EPYC).", "the phases, bands and saddle relaxed again in PBEsol, in our DFT code, with steps from PET-MAD (96 atoms): 292 s on 8 vCPUs (AMD EPYC).", "PBEsol single points in our DFT code, with a search for lower electronic states (96 atoms): 29 s on 16 vCPUs (AMD EPYC).", "the phases, bands and saddle relaxed again in LDA, in our DFT code, with steps from PET-MAD (96 atoms): 342 s on 8 vCPUs (AMD EPYC).", "LDA single points in our DFT code, with a search for lower electronic states (96 atoms): 17 s on 16 vCPUs (AMD EPYC).", "HSE06 single points in our DFT code, with a search for lower electronic states (96 atoms): 23 s on one H200."]}